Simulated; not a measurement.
{"formula": "BiMgF5", "space_group": "Immm", "property": "refractive index and optical absorption", "method": {"name": "r²SCAN by independent particles, moved to HSE06's gap, without excitons, local fields, phonons or spin–orbit coupling", "program": "dft", "known_error": "In our tests on 54 crystals with direct gaps over 1.2 eV, it missed the refractive index measured below the gap by 3% on average, while Abbe numbers were about a quarter too high, and absorption near the edge was often only half the measured."}, "notes": ["If p, d or f levels of Bi form a band edge, spin–orbit coupling mixes them, which can brighten a weak or forbidden transition, though not one that parity forbids, and can shrink the spread between polarisations.", "The onsets share the error of HSE06's gap. In our tests on 56 compounds of Tl, Pb or Bi, HSE06 without spin–orbit coupling missed the measured gap by 0.5 eV on average, and was usually too wide.", "Coordinates of k are in the reciprocal axes of the conventional cell.", "The remaining notes are on the crystal's structure and ground state.", "Without spin–orbit coupling, the gap in r²SCAN of a compound of Pb, Bi or Po can be far wider than the real one, as it is in PbTe and Bi₂Te₃.", "With spin–orbit coupling a gap in r²SCAN is usually too narrow, so it needn't be nearer the real one than the gap without."], "caution": "Some of these results are doubtful; see the notes after them.", "structure": {"cell": {"a": 3.901, "b": 6.615, "c": 8.331}, "sites": [["Bi", "2a", 0, 0, 0], ["Mg", "2c", 0.5, 0.5, 0], ["F", "2d", 0.5, 0, 0.5], ["F", "4h", 0, 0.3028, 0.5], ["F", "4i", 0, 0, 0.2627]], "relaxed_in": "r²SCAN", "starting_structure": "a calculated one from the Alexandria database"}, "values": {"refractive_index_at_long_wavelengths": 1.57, "electronic_permittivity": 2.47, "refractive_index_at_589_nm": 1.59, "refractive_index_at_589_nm_by_polarisation": {"along a": 1.6, "along b": 1.57, "along c": 1.6}, "birefringence_at_long_wavelengths": 0.034, "birefringence_at_589_nm": 0.031, "abbe_number": 42, "onset_of_direct_absorption_at_1_per_μm_eV": 5.38, "onset_above_band_gap_eV": 0.55, "onset_of_direct_absorption_at_10_per_μm_eV": 6.05, "direct_absorption_at_589_nm_per_μm": 0, "efficiency_of_an_ideal_solar_cell_0.5_μm_thick_by_direct_absorption_percent": 0.0}, "ground_state": {"method": "r²SCAN", "program": "dft", "energy_above_hull_meV_per_atom": 123, "magnetic_order": "none"}, "notes_on_the_results": {"notes": ["Every transition is moved up by 1.09 eV, which makes the least direct gap 5.37 eV, as in HSE06. The band gap in HSE06 is 4.84 eV, and without phonons nothing is absorbed between the two.", "The transition across r²SCAN's least direct gap, at the zone-boundary point k = (0, 0.5, 0.5), is weak: its Kane energy 2|p|²/m is 0.90 eV, as a mean over polarisations (0.00 along a, 2.4 along b and 0.28 along c). No transition at that point up to 3.0 eV higher has a mean Kane energy of 1 eV.", "Some polarisation reaches 1 per μm at 5.37 eV, and at 6.21 eV all of them do, a spread of 0.84 eV. By axis, it is first reached at 6.21 eV along a, 5.37 eV along b and 5.50 eV along c.", "Up to 12 eV, the mean ε₂, smoothed by 0.1 eV, has peaks of 2.5 at 7.5 eV, 4.7 at 8.5 eV and 1.4 at 11.3 eV.", "Spin–orbit coupling, which is left out, narrows the least direct gap by 0.50 eV, and may move the onsets by as much.", "The remaining notes are on the crystal's structure and ground state.", "Another structure of this formula, one from the Materials Project in space group C2/c, lies 62 meV per atom below the crystal."]}, "run_times": {"this_property": ["HSE06 single point with band energies (7 atoms, 45 k-points, bands at 4 k-points): 9 s on 16 vCPUs (Intel Xeon).", "r²SCAN single point with independent-particle optics (7 atoms, 192 k-points, 96-point k-mesh for the optics, 54 bands, k·p interpolation between the k-points): 29 s on 4 vCPUs (Intel Xeon).", "r²SCAN single point with independent-particle optics (7 atoms, 192 k-points, 1 k-point for the optics, 14 empty bands): 10 s on 4 vCPUs (Intel Xeon).", "Together these used 5.0 vCPU-minutes."]}}